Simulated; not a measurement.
{"formula": "LiMn2SbO6", "space_group": "R3", "property": "magnetic ground state among collinear orders", "method": {"name": "r²SCAN+U (U = 1.7 eV on Mn)", "program": "dft", "known_error": "On oxides and halides with a U in our tests, it told rightly whether a magnet has a net moment or is an antiferromagnet in 158 of 184, missed measured ordered moments by 0.3 μB on average, and gave an order to 10 of 11 that really have none. Its competing phases and elements may have used any of our builds. Put on one zero, their energies agreed within 0.13 meV per atom in nine of ten, but about one magnetic run in fifty ended in another state."}, "notes": ["The moments are spins alone, and a site's is that within a sphere whose radius is about 0.4 of its atom's shortest bond.", "A label such as Mn1 counts that element's sites, in the structure's order.", "The values with spin–orbit coupling rest on a further run, with no atom moved and the spins started along c. All the others leave it out.", "In our tests on oxides, the gap in r²SCAN with a U missed measured ones by 0.5 eV on average, and was about as often too wide as too narrow."], "caution": "Some of these results are doubtful; see the notes after them.", "structure": {"cell": {"a": 5.101, "c": 14.406}, "sites": [["Li", "3a", 0, 0, 0], ["Mn", "3a", 0, 0, 0.2118], ["Mn", "3a", 0, 0, 0.728], ["Sb", "3a", 0, 0, 0.5271], ["O", "9b", 0.0165, 0.3101, 0.1282], ["O", "9b", 0.0442, 0.7033, 0.2805]], "relaxed_in": "r²SCAN+U (U = 1.7 eV on Mn)", "starting_structure": "a calculated one from the Alexandria database"}, "values": {"magnetic_order": "ferromagnetic", "kind_of_order_is_decided_in_this_method": true, "net_moment_μB_per_formula_unit": 8.0, "magnetisation_T": 0.86, "site_moments_μB": {"Mn1": 2.86, "Mn2": 4.1}, "with_spin_orbit": {"sizes_of_spin_moments_μB": {"Mn": {"from": 2.86, "to": 4.1}}, "net_spin_moment_μB_per_formula_unit": 8.0}, "without_it_on_the_same_k_points": {"sizes_of_spin_moments_μB": {"Mn": {"from": 2.86, "to": 4.1}}, "net_spin_moment_μB_per_formula_unit": 8.0}, "list_of_orders": [{"order": "parallel spins", "energy_meV_per_magnetic_atom": 0}, {"order": "spins opposed in 1/6 of the Mn1–Mn2 pairs at 3.66 Å and 1/6 at 3.95 Å", "energy_meV_per_magnetic_atom": 8.3}, {"order": "spins opposed in all of the Mn1–Mn2 pairs at 3.66 Å and none at 3.95 Å", "energy_meV_per_magnetic_atom": 11.4}, {"order": "spins opposed in 2/3 of the Mn1–Mn2 pairs at 3.66 Å and 1/3 at 3.95 Å", "energy_meV_per_magnetic_atom": 17.5}, {"order": "spins opposed in 1/3 of the Mn1–Mn2 pairs at 3.66 Å and 1/3 at 3.95 Å", "energy_meV_per_magnetic_atom": 18.5}, {"order": "spins opposed in none of the Mn1–Mn2 pairs at 3.66 Å and all at 3.95 Å", "energy_meV_per_magnetic_atom": 35}]}, "ground_state": {"method": "r²SCAN+U", "program": "dft", "energy_above_hull_meV_per_atom": 42}, "notes_on_the_results": {"notes": ["By their coarse meshes of k-points, the list's energies can be several meV off.", "The pairs that O bridges at over 140° are Mn–O–Mn at 3.95 Å (141°).", "This is the lowest state found from nine collinear starts. The list's distances and energies, per Mn, are from rougher runs with fewer k-points, on the structure relaxed from parallel spins. An order that turns over less often, as with two layers up and two down, or unevenly, as with one spin in four, lies closer to parallel spins, at +8.1 meV per Mn with the full k-points, but isn't counted as the best other state. At least one more order whose period is longer than the shortest in its direction lies closer too, and isn't counted either. The list leaves out further states, from +27 up."]}}